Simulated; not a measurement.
{"formula": "C9H18ClN", "space_group": "P2_1", "property": "refractive index and optical absorption", "method": {"name": "r²SCAN+rVV10 by independent particles, moved to HSE06's gap, without excitons, local fields, phonons or spin–orbit coupling", "program": "dft", "known_error": "In our tests on three crystals of molecules or rare-gas atoms the refractive index was 6 to 9% too high, partly because their relaxed cells are denser than the measured ones."}, "notes": ["The onsets rest on HSE06's gap, which is too narrow in such crystals, and leave out excitons, which lower a real edge and so take back much of that error, or reverse it. In our two tests, that gap lay 0.3 and 0.4 eV above the measured edge of absorption.", "The remaining notes are on the crystal's structure and ground state.", "In a crystal of molecules, the gap in r²SCAN+rVV10 was typically 35 to 45% narrower than by G₀W₀ in our tests."], "values": {"refractive_index_at_long_wavelengths": 1.62, "electronic_permittivity": 2.62, "refractive_index_at_589_nm": 1.63, "refractive_index_at_589_nm_by_polarisation": {"at 5° from c": 1.63, "nearly perpendicular to the bc plane": 1.63, "along b": 1.64}, "birefringence_at_long_wavelengths": 0.013, "birefringence_at_589_nm": 0.013, "abbe_number": 61, "onset_of_direct_absorption_at_1_per_μm_eV": 6.75, "onset_above_band_gap_eV": 0.04, "onset_of_direct_absorption_at_10_per_μm_eV": 7.04, "direct_absorption_at_589_nm_per_μm": 0, "efficiency_of_an_ideal_solar_cell_0.5_μm_thick_by_direct_absorption_percent": 0.0}, "structure": {"cell": {"a": 5.941, "b": 10.21, "c": 7.784, "beta": 96.29}, "sites": [["C", "2a", -0.0009, 0, 0.1195], ["C", "2a", 0.0574, 0.1471, 0.1151], ["C", "2a", 0.191, 0.578, 0.6272], ["C", "2a", 0.159, 0.5275, 0.1939], ["C", "2a", 0.2013, 0.6688, 0.9292], ["C", "2a", 0.1349, 0.9276, 0.4142], ["C", "2a", 0.2145, 0.5281, 0.0075], ["C", "2a", 0.3124, 0.6707, 0.7621], ["C", "2a", 0.4272, 0.4479, -0.0031], ["H", "2a", 0.0021, 0.5785, 0.2133], ["H", "2a", 0.0631, 0.6307, 0.5428], ["H", "2a", 0.1734, 0.3843, 0.7107], ["H", "2a", 0.1195, 0.926, 0.0865], ["H", "2a", 0.1399, 0.1908, 0.2338], ["H", "2a", 0.1542, 0.1695, 0.0078], ["H", "2a", 0.0753, 0.9015, 0.5369], ["H", "2a", 0.1471, 0.4267, 0.24], ["H", "2a", 0.2617, 0.7479, 0.0165], ["H", "2a", 0.3075, 0.5315, 0.5474], ["H", "2a", 0.2158, 0.8434, 0.3607], ["H", "2a", 0.3068, 0.7688, 0.706], ["H", "2a", 0.2513, 0.0101, 0.4335], ["H", "2a", 0.298, 0.5756, 0.2733], ["H", "2a", 0.4022, 0.3483, 0.042], ["H", "2a", 0.4791, 0.44, 0.8671], ["H", "2a", 0.4913, 0.6455, 0.7878], ["H", "2a", 0.4343, 0.9919, 0.9179], ["N", "2a", 0.0659, 0.4671, 0.7052], ["Cl", "2a", 0.3387, 0.2301, 0.6234]], "relaxed_in": "r²SCAN+rVV10", "starting_structure": "a measured one from the Crystallography Open Database"}, "ground_state": {"method": "r²SCAN+rVV10", "program": "dft", "energy_above_hull_meV_per_atom": 127, "magnetic_order": "none"}, "notes_on_the_results": {"notes": ["Every transition is moved up by 0.95 eV, which makes the least direct gap 6.73 eV, as in HSE06. That is also its band gap, to within 0.02 eV.", "The transition across r²SCAN+rVV10's least direct gap, at Γ, is weak: its Kane energy 2|p|²/m is 0.75 eV, as a mean over polarisations. That is summed over the 2 transitions within about 0.03 eV of the lowest. The first transition at that point whose mean Kane energy is 1 eV or more lies 1.48 eV higher.", "Some polarisation reaches 1 per μm at 6.73 eV, and at 6.86 eV all of them do, a spread of 0.12 eV. The first polarisation lies at 30° from c and the last at 25° from a, 89° apart.", "Up to 14 eV, the mean ε₂, smoothed by 0.1 eV, has peaks of 0.86 at 7.3 eV, 1.4 at 8.9 eV and 4.0 at 12.9 eV.", "The remaining notes are on the crystal's structure and ground state.", "Its volume ends 5% smaller than in the measured structure from which it began. The calculation leaves out thermal and zero-point expansion."]}, "run_times": {"this_property": ["HSE06 single point with band energies (58 atoms, 12 k-points, bands at 6 k-points): 27 s on 16 vCPUs (AMD EPYC).", "r²SCAN+rVV10 single point with independent-particle optics (58 atoms, 36 k-points, 18-point k-mesh for the optics, 198 bands, k·p interpolation between the k-points): 39 s on 16 vCPUs (AMD EPYC).", "r²SCAN+rVV10 single point with independent-particle optics (58 atoms, 36 k-points, 1 k-point for the optics, 94 empty bands): 24 s on 16 vCPUs (AMD EPYC).", "Together these used 24 vCPU-minutes."]}}